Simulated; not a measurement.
{"formula": "CaMgAu6", "space_group": "P4/mmm", "property": "optical response and colour of a metal", "method": {"name": "r²SCAN", "program": "dft", "known_error": "In our tests on 21 metals, its reflectance near 633 nm missed the measured one by 4 percentage points in the median, but by 19 to 28 in copper, TiN and AuAl₂, and in an earlier test by 38 in VN."}, "notes": ["The spectrum is that of independent particles, without local fields or spin–orbit coupling. The free electrons' damping isn't calculated, but taken as 0.1 eV. The transitions between bands are smeared by 0.1 eV, and their lifetimes, which would smooth peaks and dips, are left out.", "A reflectance is a flat surface's at normal incidence, and the colour is that of its mirror reflection in daylight. They and ε are means over polarisations. The film is free-standing and has that mean ε, and the sunlight is AM1.5G. The sphere is far smaller than the wavelength, and a value for a range is a mean over photon energy.", "r²SCAN puts the filled d bands of Au too high, so any transitions from them begin too low, in a true metal by some tenths of an eV.", "The lowest plasmon is taken as the first energy at which ε₁ rises through zero with an ε₂ under 2, or under 5 if that zero is sharp."], "structure": {"cell": {"a": 4.208, "c": 8.346}, "sites": [["Ca", "1a", 0, 0, 0], ["Mg", "1b", 0, 0, 0.5], ["Au", "1c", 0.5, 0.5, 0], ["Au", "1d", 0.5, 0.5, 0.5], ["Au", "4i", 0, 0.5, 0.2626]], "relaxed_in": "r²SCAN", "starting_structure": "a calculated one from the Alexandria database"}, "values": {"unscreened_plasma_energy_of_free_electrons_eV": 7.21, "least_unscreened_plasma_energy_over_polarisations_eV": 7.13, "polarisation_of_plasmon_and_onset": "none, as they are those of the mean ε", "lowest_plasmon_eV": null, "interband_onset_eV": null, "reflectance_percent": {"450 nm": 53, "550 nm": 79, "633 nm": 82, "650 nm": 83}, "permittivity_at_633_nm": {"ε1": -17, "ε2": 7.9}, "interband_ε2": {"0.5 eV": 73, "0.75 eV": 34, "1 eV": 25, "1.25 eV": 19, "1.5 eV": 12, "2 eV": 6.8, "3 eV": 6.0, "5 eV": 4.6}, "plasmonic_quality_−ε1/ε2_at_633_nm": 2.1, "colour_CIELAB": {"L*": 91, "a*": -3, "b*": 19, "C*": 19}, "sunlight_absorbed_by_an_opaque_piece_percent": 21, "daylight_through_a_10_nm_film_percent": 44, "width_of_hyperbolic_range_eV": 0.0, "absorption_of_a_small_sphere_in_water_um2_per_um3": {"400 to 700 nm": 30, "700 to 1350 nm": 2.1}, "mean_interband_ε2_from_800_to_2500_nm": 28}, "ground_state": {"method": "r²SCAN", "program": "dft", "energy_above_hull_meV_per_atom": 75, "magnetic_order": "none"}, "notes_on_the_results": {"notes": ["The free electrons' plasma energy is 7.21 eV (7.1 across c and 7.4 along c). The mean ε₁ first rises through zero at 6.43 eV, but with an ε₂ of 3.8 that is too damped to count as a plasmon. With such a loss a zero counts only if its width is under a fifth of its energy, and this one's width is more than that energy. The mean ε has no plasmon up to 24 eV.", "Up to 8 eV, the mean ε₂ of the transitions between bands has a local peak of 6.0 at 3.1 eV. It is already over 1 at 0.3 eV, the lowest energy that is looked at, so no onset is given.", "The absorption of a small sphere of it in water has no strong, clear peak between 0.5 and 5 eV, but rises to 79 μm² per μm³ by 5 eV. The sphere's plasmon needs ε₁ near −3.5 and a small ε₂.", "From 7.41 eV to 7.80 eV, ε₁ is negative for one polarisation and positive for another, and that is the widest of several such stretches. But to count as hyperbolic it has to be larger in size than ε₂ in both, and no such range is 0.05 eV wide. Within that stretch it comes nearest at 7.52 eV, where ε is −0.22 + 2.8i across c and 0.08 + 3.1i along c."]}, "run_times": {"this_property": ["r²SCAN single point with independent-particle optics (8 atoms, 400 k-points, 100-point k-mesh for the optics, 119 bands, k·p interpolation between the k-points): 1.9 min on 4 vCPUs (Intel Xeon)."]}}